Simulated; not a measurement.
{"formula": "Zr2Co2Al", "space_group": "Immm", "property": "relaxed structure and formation energy", "method": {"name": "r²SCAN", "program": "dft", "known_error": "On magnetic metals in our tests, it missed measured formation enthalpies by 0.08 eV per atom and volumes by 2% on average. Its competing phases and elements may have used any of our builds. Put on one zero, their energies agreed within 0.13 meV per atom in nine of ten, but about one magnetic run in fifty ended in another state."}, "notes": ["A learned potential took the relaxation's first steps, and DFT finished it. No distortion of lower symmetry was looked for, except any that an order of spins or orbitals brings, so the crystal may be unstable against one.", "The hull is built from a list of measured and predicted phases of these elements, in the same method. Most of those were relaxed by a learned potential and then loosely by DFT, which in a few left the potential's cell as it was.", "In our tests the cohesive energies of 22 transition metals missed by 0.4 eV per atom on average, and a compound carries its elements' errors in proportion.", "The states at the Fermi level are averaged over about 0.1 eV.", "The formation energy is relative to ω-Zr (lower in r²SCAN than its usual form), ferromagnetic fcc Co (lower in r²SCAN than its usual form) and fcc Al.", "r²SCAN puts the magnetic metals Cr, Fe and Co too low in energy beside many of their compounds, so one that has been made can seem unstable, most of all where that element is among its competing phases. In our tests, the formation energies of CoSb, Co₂P, Zr₂Co, HfCo₂, FeGe, FeSi and Cr₃Si lay about 0.1 to 0.2 eV per atom above measured ones, but those of Pt's alloys with Cr or Fe (CrPt₃, FePt, FePt₃ and Fe₃Pt) lay about as far below."], "caution": "Some of these results are doubtful; see the notes after them.", "structure": {"cell": {"a": 4.034, "b": 5.246, "c": 7.515}, "sites": [["Zr", "4i", 0, 0, 0.2968], ["Co", "4g", 0, 0.2678, 0], ["Al", "2b", 0, 0.5, 0.5]], "relaxed_in": "r²SCAN", "before_relaxation": {"source": "a calculated one from the Open Quantum Materials Database", "space_group": "Immm", "cell": {"a": 4.025, "b": 5.256, "c": 7.636}, "sites": [["Zr", "4i", 0, 0, 0.2959], ["Co", "4g", 0, 0.2704, 0], ["Al", "2b", 0, 0.5, 0.5]]}}, "values": {"formation_energy_eV_per_atom": -0.378, "energy_above_hull_meV_per_atom": 68, "cohesive_energy_eV_per_atom": 5.26, "band_gap_eV": 0.0, "states_at_fermi_level_per_eV_per_atom": 0.62, "unenhanced_sommerfeld_coefficient_mJ_per_K2_per_mol_of_atoms": 1.45, "density_g_per_cm3": 6.84, "volume_Å3_per_atom": 15.9, "magnetic_order": "antiferromagnetic", "kind_of_order_is_decided_in_this_method": true, "net_moment_μB_per_formula_unit": 0.0, "dimensions_of_bonding": 3, "is_polar": false, "nearest_neighbours_Å": {"Co–Co": 2.44, "Co–Al": 2.46, "Zr–Co": 2.64}, "neighbours": {"Zr": "6 Co (2 at 2.64 and 4 at 2.81 Å), 4 Al (2 at 3.01 and 2 at 3.03 Å) and 5 Zr (1 at 3.05 and 4 at 3.38 Å)", "Co": "2 Co at 2.44 and 2.81 Å, 2 Al at 2.46 Å and 6 Zr (2 at 2.64 and 4 at 2.81 Å)", "Al": "4 Co at 2.46 Å and 8 Zr (4 at 3.01 and 4 at 3.03 Å) [distorted icosahedron]"}, "lowest_mixture_of_other_formulas": [{"formula": "Co2ZrAl", "space_group": "Fm-3m", "share_of_atoms": 0.457, "formation_energy_eV_per_atom": -0.513, "structure_is_from": "the Materials Project"}, {"formula": "ZrCo", "space_group": "Pm-3m", "share_of_atoms": 0.343, "formation_energy_eV_per_atom": -0.318, "structure_is_from": "the Materials Project"}, {"formula": "Zr4Al3", "space_group": "P6/mmm", "share_of_atoms": 0.2, "formation_energy_eV_per_atom": -0.512, "structure_is_from": "the Materials Project"}], "energy_above_that_mixture_meV_per_atom": 68}, "notes_on_the_results": {"notes": ["Learned potentials relaxed some other structures of this formula and put them higher, and DFT didn't calculate them, so one may still be lower. The nearest is in space group P4/mbm, and is estimated to lie about 25 meV per atom higher.", "The relaxed crystal is itself among the listed phases, one from OQMD.", "DFT often gives a metal weak moments that the real one lacks, so this one's may not be real."]}, "run_times": {"relaxation_and_ground_state": ["The learned potential PET-OMat, first guess at the structure, which DFT may not use (5 atoms): 7 s on 4 vCPUs (AMD EPYC).", "r²SCAN single point, 12 runs: from 6 s (5 atoms, 576 k-points, light settings) to 69 s (5 atoms, 1,152 k-points, spin-polarised) on 4 vCPUs, summing to 5.2 min.", "r²SCAN single point (5 atoms, 576 k-points, spin-polarised, light settings): 3 s on one H100 GPU.", "r²SCAN single point, 3 runs (10 atoms, 288 k-points, spin-polarised, light settings): 9 to 10 s each on 16 vCPUs (AMD EPYC), summing to 29 s.", "r²SCAN relaxation, 3 runs (5 atoms, 576 k-points): from 8 s (5 steps) to 46 s (spin-polarised, 7 steps) on 4 vCPUs, summing to 75 s.", "r²SCAN relaxation, 2 runs (5 atoms, 1,152 k-points, 5 steps): 6 s and 45 s (spin-polarised) on 16 vCPUs.", "r²SCAN single point with band energies (5 atoms, 1,152 k-points, bands at 463 k-points, spin-polarised): 16 s on 16 vCPUs (AMD EPYC).", "Together these used 52 vCPU-minutes and 3 s of an H100."]}}